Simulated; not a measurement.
{"formula": "V6W5Ge", "space_group": "Immm", "property": "electric field gradients and quadrupole couplings", "method": {"name": "r²SCAN", "program": "dft", "known_error": "In our tests on 74 crystals, 83 quadrupole couplings of various elements lay typically 10% from the measured ones, and within 25% four times in five, though small ones can be far off."}, "notes": ["The gradients are for atoms at rest. Vzz is the tensor's principal value of largest size. A coupling is the size of eQVzz/h, for the isotope's tabulated quadrupole moment Q (Stone, IAEA, INDC(NDS)-0833, 2021). A site's number counts its element's sites in the structure's order.", "Spin–orbit coupling is left out, which can move the gradients at and beside W. In our tests it moved some heavy elements' by next to nothing, and Bi's in Bi₂Se₃ by over half.", "We haven't compared a gradient at W1, W2 and W3 with measurement, so the known error doesn't cover it."], "caution": "Some of these results are doubtful; see the notes after them.", "values": {"sites": {"V1": {"Vzz_1e21_V_per_m2": 3.39, "asymmetry": 0.83, "Vzz_axis": "along a", "isotope": "51V", "quadrupole_coupling_size_MHz": 4.26, "highest_NQR_line_MHz": 0.845}, "V2": {"Vzz_1e21_V_per_m2": 3.43, "asymmetry": 0.08, "Vzz_axis": "along its bonds to Ge and W", "isotope": "51V", "quadrupole_coupling_size_MHz": 4.32, "highest_NQR_line_MHz": 0.924}, "W1": {"Vzz_1e21_V_per_m2": 31.1, "asymmetry": 0.09}, "W2": {"Vzz_1e21_V_per_m2": -2.06, "asymmetry": 0.03}, "W3": {"Vzz_1e21_V_per_m2": -12.7, "asymmetry": 0.12}, "Ge": {"Vzz_1e21_V_per_m2": 1.65, "asymmetry": 0.62, "isotope": "73Ge", "quadrupole_coupling_size_MHz": 7.8, "highest_NQR_line_MHz": 1.26}}}, "structure": {"cell": {"a": 4.318, "b": 6.122, "c": 13.018}, "sites": [["V", "4g", 0, 0.2434, 0], ["V", "8l", 0, 0.2519, 0.3322], ["W", "2b", 0, 0.5, 0.5], ["W", "4i", 0, 0, 0.1683], ["W", "4j", 0.5, 0, 0.3383], ["Ge", "2c", 0.5, 0.5, 0]], "relaxed_in": "r²SCAN", "starting_structure": "a calculated one from the Alexandria database"}, "ground_state": {"method": "r²SCAN", "program": "dft", "energy_above_hull_meV_per_atom": 72, "magnetic_order": "none"}, "notes_on_the_results": {"notes": ["By Löwdin's projections, V1's d orbitals hold 4.00 electrons, and dxy + dx²−y² − (dxz + dyz)/2 − dz² is +0.16, with z along the axis of Vzz; V2's d orbitals hold 3.96 electrons, and dxy + dx²−y² − (dxz + dyz)/2 − dz² is +0.14, with z along the axis of Vzz. These counts move charge from anions to cations, so they compare only between sites with like neighbours, and to about 0.03 electron. A positive imbalance makes Vzz more positive, but uneven p orbitals, which aren't counted, often outweigh it.", "At W1, W2, W3 and Ge, a coarser mesh of k-points may change the gradient by up to a quarter, or by 0.04 × 10²¹ V/m² where it is small.", "Where the asymmetry is near 1, Vzz's sign and axis say little."]}, "run_times": {"this_property": ["r²SCAN single point with electric field gradients, 2 runs (12 atoms): 13 s (1,125 k-points) and 17 s (540 k-points) on 16 vCPUs.", "r²SCAN single point (12 atoms, 540 k-points): 18 s on 16 vCPUs (Intel Xeon).", "Together these used 13 vCPU-minutes."]}}